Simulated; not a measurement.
{"formula": "MgZrIrPd", "space_group": "F-43m", "property": "orbital make-up of the electronic states", "method": {"name": "r²SCAN, with Löwdin's projections of the states", "program": "our DFT code", "known_error": "In our tests on 61 crystals, our DFT code and VASP agreed within 0.05 eV on a centre and 1 point on a share nine times in ten, but another choice of orbitals often changes a share by 10 to 60% of itself, and typically moves a centre by 0.1 eV, or by 0.3 for an early metal's d and 0.7 for a metal's p."}, "notes": ["Our DFT code projects the states on free atoms' orbitals, made orthogonal by Löwdin's method, and our own script averages over energy, so counts and shares are approximate.", "A shell's centre is the mean energy of the middle 80% of its filled states, over all its element's atoms, and its marks are the means around their 10% and 90% points. Its count includes its share of the bonds, so a formally empty shell has one too.", "Energies are from the Fermi level, and states are counted down to −12 eV, or −17 for Zr 4d. A shell may have gaps between its marks, so its centre is a mean and needn't be a level. Weight in a distant band can pull a mark far out, and the centre too.", "Densities of states are of both spins, and are converged to about 5%, except beside narrow peaks and in dips. Those at the Fermi level are averaged over about 0.1 eV, so beside a steep edge they take in its tail.", "The rest of the states lies in shells that aren't named, such as most elements' outer s, or in no orbital, as between the atoms. Most metals' empty p shells aren't projected on, so their neighbours' counts and shares take in part of that weight.", "These states are calculated without spin–orbit coupling, which would split Ir 5d."], "values": {"filled_shells": {"Zr 4d": {"electrons_per_atom": 3.0, "centre_eV": -3.08, "lower_mark_eV": -5.1, "upper_mark_eV": -0.6}, "Ir 5d": {"electrons_per_atom": 8.2, "centre_eV": -2.84, "lower_mark_eV": -4.5, "upper_mark_eV": -1.7}, "Pd 4d": {"electrons_per_atom": 9.3, "centre_eV": -3.74, "lower_mark_eV": -4.9, "upper_mark_eV": -2.1}}, "states_at_the_fermi_level_per_eV_per_atom": 0.51, "mean_states_per_eV_per_atom_in_ranges_from_the_fermi_level": {"−1.5 to 0 eV": 0.43, "−0.3 to 0 eV": 0.63, "0 to 0.3 eV": 0.45, "0 to 1.5 eV": 0.53}, "shares_at_the_fermi_level_percent": {"Zr 4d": 32, "Ir 5d": 19, "Pd 4d": 14, "the rest": 35}, "states_at_the_fermi_level_per_eV_per_atom_of_its_element": {"Zr 4d": 0.66, "Ir 5d": 0.39, "Pd 4d": 0.28}}, "structure": {"cell": {"a": 6.45}, "sites": [["Mg", "4a", 0, 0, 0], ["Zr", "4b", 0.5, 0.5, 0.5], ["Ir", "4c", 0.25, 0.25, 0.25], ["Pd", "4d", 0.75, 0.75, 0.75]], "relaxed_in": "r²SCAN", "starting_structure": "a calculated one from the Alexandria database"}, "ground_state": {"method": "r²SCAN", "program": "our DFT code", "energy_above_hull_meV_per_atom": 67, "magnetic_order": "none"}, "notes_on_the_results": {"notes": ["Within 1.5 eV of the Fermi level the density of states, per eV and atom and averaged over about 0.1 eV, is highest (0.73) at +1.05 eV. It stays above half of that from −0.38 to +1.28 eV. Within 1.5 eV of the Fermi level it is lowest (0.16) at −0.55 eV."]}, "run_times": {"this_property": ["Our DFT code, r²SCAN single point with density of states (4 atoms, 10×10×10 k-mesh, 18×18×18 k-mesh for the density of states): 29 s on 4 vCPUs (Intel Xeon)."]}}